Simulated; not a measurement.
{"formula": "As2O5", "space_group": "P2_12_12_1", "property": "relaxed structure and ground state", "method": {"name": "r²SCAN", "program": "VASP 6.6.1", "in_general": "The crystal is relaxed with density functional theory in VASP, a plane-wave PAW code, using r²SCAN, a meta-GGA functional, with spin. DFT starts from a learned potential's guess (PET-MAD or PET-OMat) where that lies near the starting structure, and from the starting structure too where the guess goes far. A few collinear magnetic orders are tried wherever a moment survives, and the relaxation keeps the starting symmetry unless such an order lowers it. All this is at 0 K, for perfectly ordered crystals, without zero-point energy, spin–orbit coupling, a Hubbard U or long-range dispersion forces. VASP gives the energies, forces and stresses, and our own optimiser moves the atoms and the cell, with the stress corrected for the finite cutoff."}, "structure": {"cell": {"a": 4.65, "b": 8.471, "c": 8.716}, "sites": [["As", "4a", 0.1137, 0.0324, 0.2836], ["As", "4a", 0.1213, 0.6528, 0.9022], ["O", "4a", 0.049, 0.0044, 0.4742], ["O", "4a", 0.0918, 0.3178, 0.5381], ["O", "4a", 0.1455, 0.1112, 0.7516], ["O", "4a", 0.181, 0.5213, 0.3284], ["O", "4a", 0.2135, 0.2229, 0.2516]], "relaxed_in": "r²SCAN", "starting_structure": "a measured one from the Crystallography Open Database", "before_relaxation": {"space_group": "P2_12_12_1", "cell": {"a": 4.626, "b": 8.45, "c": 8.646}, "sites": [["As", "4a", 0.116, 0.0326, 0.2836], ["As", "4a", 0.1216, 0.6525, 0.9015], ["O", "4a", 0.05, 0.0061, 0.4743], ["O", "4a", 0.0951, 0.3166, 0.5403], ["O", "4a", 0.1329, 0.1061, 0.7547], ["O", "4a", 0.1683, 0.5155, 0.3324], ["O", "4a", 0.2112, 0.2257, 0.251]]}}, "values": {"volume_Å3_per_atom": 12.26, "density_g_per_cm3": 4.45, "formation_energy_eV_per_atom": -1.194, "cohesive_energy_eV_per_atom": 4.01, "band_gap_eV": 2.46, "least_direct_gap_eV": 2.46, "magnetic_order": "none"}, "measured": ["Measured at an unlisted temperature: a = 4.626 Å, b = 8.450 Å and c = 8.646 Å (Jansen, Angewandte Chemie, 1977; COD 9012846). The relaxed volume is 1.6% larger. In the measured cell, the relaxed fractional coordinates put every atom within 0.09 Å of its measured place."], "notes_on_the_results": {"notes": ["Relaxed As₂O₅: space group P2_12_12_1, 28 atoms in the primitive cell, 12.26 Å³ per atom, 4.45 g/cm³", "Neighbours: As1 has 4 O at 1.68 to 1.71 Å [AsO₄ tetrahedron, angles 100 to 119°]. As2 has 6 O at 1.79 to 1.86 Å [AsO₆ octahedron, angles 83 to 97°]. O1, O2, O3, O4 and O5 have 2 As at 1.68 to 1.86 Å (122 to 135° apart).", "Formation energy: −1.194 eV per atom, from black As (space group Cmce, not its usual form) and O₂ molecules.", "Cohesive energy: 4.01 eV per atom, from free atoms. The elements' own are As 2.86, O 2.81.", "Magnetism: no moments survive from a start with parallel spins.", "Band gap (r²SCAN): 2.46 eV, direct, at Γ."]}, "run_times": {"this_calculation": ["VASP, r²SCAN single point (28 atoms, 16 k-points, spin-polarised, light settings): 9.8 min on 4 vCPUs (Intel Xeon).", "VASP, r²SCAN single point (28 atoms, 60 k-points): 2.4 min on 16 vCPUs (AMD EPYC).", "The learned potential PET-OMat, finite-difference Hessian to precondition DFT's relaxation (28 atoms): 12 s on 4 vCPUs (AMD EPYC).", "VASP, r²SCAN relaxation (28 atoms, 16 k-points, 3 steps): 3.9 min on 16 vCPUs (AMD EPYC).", "VASP, r²SCAN single point with band energies (28 atoms, 45 k-points, bands at 56 k-points): 9.6 min on 16 vCPUs (AMD EPYC).", "Together these used 4.9 vCPU-hours."]}}